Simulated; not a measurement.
{"formula": "NiTa2O6", "space_group": "P4_2/mnm", "property": "the electronic and static permittivities, Born charges and optical vibrations at Γ", "method": {"name": "the dielectric response, starting from the crystal as relaxed in r²SCAN0", "program": "our DFT code", "run_in": "PBEsol+U", "as_run": ["Perturbation theory here doesn't take r²SCAN0 with spin, so the crystal was relaxed again in PBEsol+U, with a U of 6.2 eV on Ni. Its cell is then 1.3% larger, and its gap on the k-mesh is 2.94 eV."], "in_general": "Perturbation theory gives the electronic permittivity and Born charges, without dispersion corrections. Where it can't take the ground state's functional, the crystal is relaxed in another. Harmonic vibrations give the ions' part. Against measurements, r²SCAN's electronic permittivity was typically 5% off (HSE06's 2%), at worst 31% high or 66% low, and the top frequency 3%. Across 120 crystals, r²SCAN's static permittivity was typically 4% off below 20, and 21% above. Our DFT code gives the electrons' response and force constants. A repeat uses VASP. Our own scripts take slopes where VASP gives only forces or Berry phases, impose symmetry and sum rules, find the modes, and apply Gonze and Lee's formulas.", "caveats": ["In our tests on other crystals, without a U, PBEsol's electronic permittivity was typically 10% above measurement, and more at narrow gaps."]}, "notes": ["Perturbation theory here doesn't take r²SCAN0 with spin, so the crystal was relaxed again in PBEsol+U, with a U of 6.2 eV on Ni. Its cell is then 1.3% larger, and its gap on the k-mesh is 2.94 eV. In our tests on other crystals, without a U, PBEsol's electronic permittivity was typically 10% above measurement, and more at narrow gaps.", "Our DFT code calculated the response to a field and the vibrations at Γ by perturbation theory in PBEsol+U, for the relaxed crystal, in its magnetic order and averaged over that order's domains."], "values": {"electronic_permittivity": 5.66, "static_permittivity": 30.6, "refractive_index": 2.379, "birefringence": 0.113, "lowest_optical_vibration_at_Γ_in_cm⁻¹": 32, "highest_vibration_at_Γ_without_the_longitudinal_shift_in_cm⁻¹": 871, "highest_vibration_at_Γ_with_the_longitudinal_shift_in_cm⁻¹": 871}, "structure": {"cell": {"a": 4.701, "c": 9.088}, "sites": [["Ni", "2a", 0, 0, 0], ["Ta", "4e", 0, 0, 0.3315], ["O", "4f", 0.3106, 0.3106, 0], ["O", "8j", 0.2973, 0.2973, 0.3253]], "relaxed_in": "r²SCAN0", "starting_structure": "a measured one from the Crystallography Open Database"}, "notes_on_the_results": {"notes": ["Electronic permittivity ε∞, with the ions held: 5.48 in the plane of a and b and 6.02 along c, with a mean of 5.66. Well below the gap and above the vibrations, the mean gives a refractive index of 2.379, and the birefringence is 0.113, with the higher index for a field along c.", "Born charges in e, as means over directions: Ni +2.33 (principal values +1.87, +2.54 and +2.59), Ta +7.35 (principal values +6.13, +7.89 and +8.04), O1 −2.69 (principal values −4.06, −2.81 and −1.19), O2 −2.92 (principal values −5.32, −2.20 and −1.24).", "Static permittivity, with the ions free and the cell held: 28.3 in the plane of a and b and 35.2 along c, with a mean of 30.6. Of the 25.0 that the ions add to the mean, 8.42 comes from the vibration at 278 cm⁻¹ (kinetic energy 73% O and 20% Ni), 6.63 from that at 235 cm⁻¹ (39% Ni, 36% O and 26% Ta) and 2.77 from that at 192 cm⁻¹ (61% Ni, 25% Ta and 14% O). The polar vibrations' mean frequency, weighted by what each adds and taken over inverse squares, is 256 cm⁻¹.", "Optical vibrations at Γ, without the longitudinal shift, run from 32 to 871 cm⁻¹, and number 51. The lowest one's kinetic energy is 99% Ta, and the highest one's 99% O. With the field that a long polar wave brings, the polar vibrations reach 860 cm⁻¹ at most, so the highest frequency is still the 871 of one that isn't polar."]}, "run_times": {"this_calculation": ["Our DFT code, PBEsol+U single point (36 atoms, 24 k-points, spin-polarised): 29 s on 4 vCPUs (AMD EPYC).", "Our DFT code, PBEsol+U single point (36 atoms, 90 k-points, spin-polarised): 24 s on 16 vCPUs (AMD EPYC).", "Our DFT code, PBEsol+U relaxation (36 atoms, 24 k-points, spin-polarised, 6 steps): 40 s on 16 vCPUs (AMD EPYC).", "Our DFT code, PBEsol+U single point with band energies, 2 runs (36 atoms, 90 k-points, spin-polarised): 35 s (bands at 15 k-points) and 92 s (bands at 55 k-points) on 16 vCPUs (AMD EPYC).", "Our DFT code, PBEsol+U DFPT Γ-point phonons, permittivity and Born charges with their ground state (36 atoms, 24 k-points, 96-point k-mesh for the field's response in a reduced basis, spin-polarised): 1.7 h on 16 vCPUs (Intel Xeon).", "Together these used 27 vCPU-hours."]}}